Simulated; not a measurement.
{"formula": "YSc2AuO", "space_group": "P4/mmm", "property": "orbital make-up of the electronic states", "method": {"name": "r²SCAN, with Löwdin's projections of the states", "program": "our DFT code", "known_error": "In our tests on 61 crystals, our DFT code and VASP agreed within 0.05 eV on a centre and 1 point on a share nine times in ten, but another choice of orbitals often changes a share by 10 to 60% of itself, and typically moves a centre by 0.1 eV, or by 0.3 for an early metal's d and 0.7 for a metal's p."}, "notes": ["Our DFT code projects the states on free atoms' orbitals, made orthogonal by Löwdin's method, and our own script averages over energy, so counts and shares are approximate.", "A shell's centre is the mean energy of the middle 80% of its filled states, over all its element's atoms, and its marks are the means around their 10% and 90% points. Its count includes its share of the bonds, so a formally empty shell has one too.", "What a shell has below the lowest energy that is counted, as in the 2s bands of N, O and F, is left out, so its count can be short.", "Energies are from the Fermi level, and states are counted down to −12 eV. A shell may have gaps between its marks, so its centre is a mean and needn't be a level. Weight in a distant band can pull a mark far out, and the centre too.", "Densities of states are of both spins, and are converged to about 5%, except beside narrow peaks and in dips. Those at the Fermi level are averaged over about 0.1 eV, so beside a steep edge they take in its tail.", "The rest of the states lies in shells that aren't named, such as most elements' outer s, or in no orbital, as between the atoms. Most metals' empty p shells aren't projected on, so their neighbours' counts and shares take in part of that weight.", "The d shells of Y and Sc are wide enough to take in part of the neighbours' states, so their weight in the filled states and at the Fermi level can be too high.", "These states are calculated without spin–orbit coupling, which would split Au 5d."], "values": {"filled_shells": {"Y 4d": {"electrons_per_atom": 2.2, "centre_eV": -2.23, "lower_mark_eV": -6.5, "upper_mark_eV": -0.2}, "Sc 3d": {"electrons_per_atom": 1.8, "centre_eV": -1.76, "lower_mark_eV": -6.5, "upper_mark_eV": -0.1}, "Au 5d": {"electrons_per_atom": 9.5, "centre_eV": -4.63, "lower_mark_eV": -4.9, "upper_mark_eV": -4.3}, "O 2p": {"electrons_per_atom": 4.9, "centre_eV": -6.85, "lower_mark_eV": -7.6, "upper_mark_eV": -5.9}}, "states_at_the_fermi_level_per_eV_per_atom": 0.72, "mean_states_per_eV_per_atom_in_ranges_from_the_fermi_level": {"−1.5 to 0 eV": 0.64, "−0.3 to 0 eV": 1.06, "0 to 0.3 eV": 0.44, "0 to 1.5 eV": 0.74}, "shares_at_the_fermi_level_percent": {"Sc 3d": 58, "Y 4d": 21, "Au 5d": 3, "the rest": 17}, "states_at_the_fermi_level_per_eV_per_atom_of_its_element": {"Y 4d": 0.77, "Sc 3d": 1.04, "Au 5d": 0.12, "O 2p": 0.01}}, "structure": {"cell": {"a": 4.389, "c": 4.658}, "sites": [["Y", "1a", 0, 0, 0], ["Sc", "2e", 0, 0.5, 0.5], ["Au", "1c", 0.5, 0.5, 0], ["O", "1b", 0, 0, 0.5]], "relaxed_in": "r²SCAN", "starting_structure": "a calculated one from the Alexandria database"}, "ground_state": {"method": "r²SCAN", "program": "our DFT code", "energy_above_hull_meV_per_atom": 91, "magnetic_order": "none"}, "notes_on_the_results": {"notes": ["Within 1.5 eV of the Fermi level the density of states, per eV and atom and averaged over about 0.1 eV, is highest (1.34) at +1.35 eV. Within 1.5 eV of the Fermi level it is lowest (0.33) at +0.40 eV."]}, "run_times": {"this_property": ["Our DFT code, r²SCAN single point with density of states (5 atoms, 8×8×8 k-mesh, 3,150-point k-mesh for the density of states): 16 s on 4 vCPUs (AMD EPYC)."]}}